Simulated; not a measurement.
{"formula": "Ta4FeGe3", "space_group": "I4/mcm", "property": "magnetocrystalline anisotropy and orbital moments", "method": {"name": "r²SCAN with spin–orbit coupling, by second variation with a local stand-in for r²SCAN's exchange–correlation kernel in the spins' response", "program": "dft", "known_error": "On 20 ferromagnetic metals in our tests, given their measured structures and orders, it had the measured easy direction for 15 and the anisotropy constant within a factor of two for 10, but another order can reverse its sign."}, "notes": ["These values belong to the calculated collinear order, which may well not be the real one, and another order would have others.", "Orbital moments are means over a site's atoms, within atomic spheres, in second variation, and positive where parallel to the atom's spin.", "The anisotropy field is 2K/M, the magnetic hardness is √(K/μ₀M²), and the bound on the energy product is for a coercivity as large as that field.", "With so heavy an element, second variation can be a third off a self-consistent result.", "The finest k-mesh has 5,184 points, with 142 empty bands and a smearing of 0.1 eV.", "The anisotropy is for 0 K, and includes the dipolar energy. We haven't tested the orbital moments against measurements.", "The remaining notes are on the crystal's structure and ground state.", "r²SCAN puts the magnetic metals Cr, Fe and Co too low in energy beside many of their compounds, so one that has been made can seem unstable, most of all where that element is among its competing phases.", "r²SCAN can give a metal moments that are too large, or that the real one lacks, and can choose the wrong order."], "caution": "Some of these results are doubtful; see the notes after them.", "structure": {"cell": {"a": 10.07, "c": 4.959}, "sites": [["Ta", "16k", 0.0808, 0.2203, 0], ["Fe", "4b", 0, 0.5, 0.25], ["Ge", "4a", 0, 0, 0.25], ["Ge", "8h", 0.1572, 0.6572, 0]], "relaxed_in": "r²SCAN", "starting_structure": "a calculated one from the Alexandria database"}, "values": {"anisotropy_constant_MJ_per_m3": 2.07, "anisotropy_energy_meV_per_magnetic_atom": 1.6, "easy_axis": "c", "direction_is_clear_of_the_k_point_error": true, "anisotropy_field_T": 20, "magnetic_hardness_parameter": 6.13, "bound_on_the_energy_product_kJ_per_m3": 14, "spin_magnetisation_T": 0.26, "orbital_moments_μB": {"spins along c": {"Ta": 0.009, "Fe": 0.174}, "spins along a": {"Ta": -0.008, "Fe": 0.129}}}, "ground_state": {"method": "r²SCAN", "program": "dft", "energy_above_hull_meV_per_atom": 41, "magnetic_order": "ferromagnetic", "kind_of_order_is_decided_in_this_method": false}, "notes_on_the_results": {"notes": ["Spin–orbit coupling is added to the collinear state by second variation. In r²SCAN the spin moments within atomic spheres are Fe 2.84 μB.", "The easy axis is c. Spins at right angles to it, along a, cost 1.62 meV per magnetic atom more, so K = 2.07 MJ/m³, to within about 0.48 from the k-points and their smearing.", "In meV per magnetic atom, the energy along a less that along c is made of +1.51 from spin–orbit coupling in second variation and +0.11 from the dipolar fields of every atom's moment (without a sample's shape). Half the change in each element's spin–orbit energy is Ta +1.70, Fe +0.66, Ge +0.05. That splits what two elements cause together equally between them, and would add up to the first part if second order were exact. Here the shares add up to +2.42, which is far from it, so they are at best a rough guide to which element causes the anisotropy.", "The remaining notes are on the crystal's structure and ground state.", "The magnetic order is undecided, since the lowest states are too close to rank with confidence."]}, "run_times": {"this_property": ["r²SCAN single point with force-theorem magnetic anisotropy, 3 runs (16 atoms, 192 k-points, spin-polarised): from 33 s to 8.2 min (5,184-point k-mesh for the non-self-consistent bands) on 16 vCPUs, summing to 15 min.", "pymatgen, Ewald sums of magnetic dipoles: 1 s on 4 vCPUs (Intel Xeon).", "Together these used 3.9 vCPU-hours."]}}